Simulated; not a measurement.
{"formula": "Rb6BrF5", "space_group": "C2/m", "property": "refractive index and optical absorption", "method": {"name": "r²SCAN+rVV10 by independent particles, moved to HSE06's gap, without excitons, local fields, phonons or spin–orbit coupling", "program": "dft", "known_error": "In our tests on 54 crystals with direct gaps over 1.2 eV, it missed the refractive index measured below the gap by 3% on average, while Abbe numbers were about a quarter too high, and absorption near the edge was often only half the measured."}, "notes": ["The onsets rest on HSE06's gap, which is too narrow in such halides, and leave out excitons, which lower a real edge and so take back part of that error. In our tests on five, that gap lay from 1.5 eV under the measured edge of absorption to 0.3 above it.", "The remaining notes are on the crystal's structure and ground state.", "The gap of a halide in r²SCAN+rVV10 is typically 25 to 35% too narrow, by our tests."], "caution": "Some of these results are doubtful; see the notes after them.", "structure": {"cell": {"a": 7.187, "b": 12.334, "c": 7.127, "beta": 110.05}, "sites": [["Rb", "4i", 0.2717, 0, 0.7232], ["Rb", "8j", 0.2206, 0.3138, 0.7403], ["Br", "2a", 0, 0, 0], ["F", "2d", 0, 0.5, 0.5], ["F", "4g", 0, 0.3306, 0], ["F", "4h", 0, 0.159, 0.5]], "relaxed_in": "r²SCAN+rVV10", "starting_structure": "a calculated one from the Alexandria database"}, "values": {"refractive_index_at_long_wavelengths": 1.49, "electronic_permittivity": 2.23, "refractive_index_at_589_nm": 1.5, "birefringence_at_long_wavelengths": 0.003, "birefringence_at_589_nm": 0.003, "abbe_number": 65, "onset_of_direct_absorption_at_1_per_μm_eV": 6.4, "onset_above_band_gap_eV": 0.09, "onset_of_direct_absorption_at_10_per_μm_eV": 7.78, "direct_absorption_at_589_nm_per_μm": 0, "efficiency_of_an_ideal_solar_cell_0.5_μm_thick_by_direct_absorption_percent": 0.0}, "ground_state": {"method": "r²SCAN+rVV10", "program": "dft", "energy_above_hull_meV_per_atom": 56, "magnetic_order": "none"}, "notes_on_the_results": {"notes": ["Every transition is moved up by 0.86 eV, which makes the least direct gap 6.31 eV, as in HSE06. That is also its band gap.", "The transition across r²SCAN+rVV10's least direct gap, at Γ, is weak: its Kane energy 2|p|²/m is 0.81 eV, as a mean over polarisations. The first transition at that point whose mean Kane energy is 1 eV or more lies 0.08 eV higher.", "The polarisations' onsets lie close together: their spread, from where one reaches 1 per μm to where all do, is 0.07 eV.", "Up to 13 eV, the mean ε₂, smoothed by 0.1 eV, has peaks of 1.8 at 9.0 eV and 3.0 at 12.3 eV.", "Spin–orbit coupling, which is left out, narrows the least direct gap by 0.12 eV, and may move the onsets by as much."]}, "run_times": {"this_property": ["HSE06 single point with band energies (12 atoms, 3×3×3 k-mesh, bands at 7 k-points): 57 s on 16 vCPUs (Intel Xeon).", "r²SCAN+rVV10 single point with independent-particle optics (12 atoms, 4×4×4 k-mesh, 103 bands, k·p interpolation between the k-points): 84 s on 4 vCPUs (Intel Xeon).", "r²SCAN+rVV10 single point with independent-particle optics (12 atoms, 4×4×4 k-mesh, 1 k-point for the optics, 31 empty bands): 35 s on 4 vCPUs (Intel Xeon).", "Together these used 23 vCPU-minutes."]}}